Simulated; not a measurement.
{"formula": "SnGeS2", "space_group": "Pmc2_1", "property": "dielectric response", "method": {"name": "r²SCAN perturbation theory for the field, and r²SCAN+rVV10 finite displacements for the vibrations, at 0 K", "program": "dft", "known_error": "In our tests against measurements, in r²SCAN, electronic permittivities of main-group and closed-shell compounds were typically 4% too high (65 crystals), and static ones from 20 to 40 were 16% off (20, mostly measured at room temperature)."}, "notes": ["In our tests on crystals that have gaps under 1.5 eV and no Pb or Bi, the electronic permittivity was up to 40% off.", "The indices and the reflectance, at normal incidence, hold well below the gap and above the vibrations, and the polarisability is by Clausius and Mossotti's relation. A single permittivity is a mean over directions, and the single index and the reflectance follow from the mean electronic permittivity. The principal indices are listed lowest first, and the birefringence is their spread.", "Tensors have x along a and y in the plane of a and b, and a Born tensor is that of the atom at its site's listed position, with a row for each direction of the field. An element's sites are numbered in the structure's order.", "The listed frequencies are harmonic, at Γ and transverse, with each degenerate set given once. Stability away from Γ wasn't calculated.", "The static permittivity is for a cell that keeps its shape, so it leaves out any part from a piezoelectric strain.", "The values leave out spin–orbit coupling."], "caution": "Some of these results are doubtful; see the notes after them.", "values": {"static_permittivity": 25.9, "electronic_permittivity": 11.9, "ionic_permittivity": 14.0, "refractive_index": 3.45, "principal_refractive_indices": [3.318, 3.502, 3.525], "birefringence": 0.207, "reflectance_below_the_gap": 0.303, "electronic_polarisability_Å3_per_formula_unit": 17.0, "static_permittivity_tensor": [[27.8, 0, 0], [0, 21.0, 0], [0, 0, 28.9]], "electronic_permittivity_tensor": [[12.4, 0, 0], [0, 11.0, 0], [0, 0, 12.3]], "born_charges_e": [{"site": "Sn", "mean": 3.64, "tensor": [[3.46, 0, 0], [0, 3.61, -0.74], [0, 0.17, 3.84]]}, {"site": "Ge", "mean": 2.73, "tensor": [[3.26, 0, 0], [0, 1.99, -0.76], [0, 0.06, 2.93]]}, {"site": "S1", "mean": -3.24, "tensor": [[-3.73, 0, 0], [0, -2.52, 0.53], [0, 0.51, -3.47]]}, {"site": "S2", "mean": -3.13, "tensor": [[-3.0, 0, 0], [0, -3.08, 1.0], [0, 1.07, -3.31]]}], "infrared_active_frequencies_cm-1": [44, 65, 80, 92, 101, 108, 110, 187, 190, 209, 228, 240, 248, 261, 269, 274, 320], "permittivity_that_each_adds": [0.89, 0.06, 0.22, 0.33, 0.52, 1.25, 0.14, 4.86, 2.62, 0.39, 0.05, 0.45, 1.21, 0.44, 0.26, 0.28, 0.02], "other_optical_frequencies_cm-1": [49, 76, 195, 221], "highest_polar_longitudinal_frequency_cm-1": 323}, "structure": {"cell": {"a": 3.777, "b": 4.446, "c": 10.802}, "sites": [["Sn", "2a", 0, 0.1217, 0], ["Ge", "2b", 0.5, 0.3877, 0.2381], ["S", "2a", 0, 0.262, 0.7571], ["S", "2b", 0.5, 0.273, 0.4552]], "relaxed_in": "r²SCAN+rVV10", "starting_structure": "a calculated one from the Open Quantum Materials Database"}, "ground_state": {"method": "r²SCAN+rVV10", "program": "dft", "energy_above_hull_meV_per_atom": 20, "magnetic_order": "none"}, "notes_on_the_results": {"notes": ["Light that passes straight through the layers has indices of 3.318 and 3.525, which differ by 0.207. The least direct gap is only 1.44 eV in r²SCAN+rVV10, whose gaps are usually too narrow, so the electronic permittivity and the figures that grow with it may be too large. In our tests r²SCAN's ε∞ was 7% above measurement in GaAs, but 29% in Cu₂O, whose band edge has d states.", "For a field straight across the layers the static permittivity is 28.9. Of the 14.0 that the ions add to the mean permittivity, 4.86 comes from the vibration at 187 cm⁻¹ (kinetic energy 72% S and 22% Ge), 2.62 from that at 190 cm⁻¹ (82% S and 14% Sn) and 1.25 from that at 108 cm⁻¹ (42% Sn, 38% Ge and 20% S). The lowest vibration that adds 0.1 or more is at 44 cm⁻¹ (67% Sn, 17% S and 17% Ge), and adds 0.89. The polar vibrations' mean frequency, weighted by what each adds and taken over inverse squares, is 119 cm⁻¹.", "The lowest optical vibration's kinetic energy is 67% Sn, 17% S and 17% Ge, and the highest one's 75% S and 21% Ge.", "The remaining notes are on the crystal's structure and ground state.", "At its size, the gap in r²SCAN+rVV10 is typically 20 to 40% too narrow, by our tests, and can be under half the real one."]}, "run_times": {"this_property": ["r²SCAN+rVV10 finite-difference Γ-point phonons with their ground state (8 atoms, 120 k-points): 1.7 min on 16 vCPUs (Intel Xeon).", "r²SCAN DFPT permittivity and Born charges with their ground state (8 atoms, 120 k-points, 360-point k-mesh for the density and further k-points of its own for the field's response): 61 s on 16 vCPUs (AMD EPYC).", "Together these used 43 vCPU-minutes."]}}